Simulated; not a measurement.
{"formula": "Ca2PdAl3", "space_group": "P6_3/mmc", "property": "relaxed structure and formation energy", "method": {"name": "r²SCAN", "program": "dft", "known_error": "On alloys and other crystals with few anions or none in our tests, it missed measured formation enthalpies by 0.05 eV per atom and volumes by 1.5% on average. Its competing phases and elements may have used one too. Put on one zero, their energies agreed within 0.13 meV per atom in nine of ten, but about one magnetic run in fifty ended in another state."}, "notes": ["A learned potential took the relaxation's first steps, and DFT finished it. No distortion of lower symmetry was looked for, except any that an order of spins or orbitals brings, so the crystal may be unstable against one.", "The hull is built from a list of measured and predicted phases of these elements, in the same method. Most of those were relaxed by a learned potential and then loosely by DFT, which in a few left the potential's cell as it was.", "In our tests the cohesive energies of 22 transition metals missed by 0.4 eV per atom on average, and a compound carries its elements' errors in proportion.", "The states at the Fermi level are averaged over about 0.1 eV.", "The formation energy is relative to fcc Ca, fcc Pd (ferromagnetic in r²SCAN, unlike the real metal; the moments lower it by about 10 meV per atom) and fcc Al.", "Our list of phases has no other structure of this formula, so none was compared."], "values": {"formation_energy_eV_per_atom": -0.599, "energy_above_hull_meV_per_atom": 0, "cohesive_energy_eV_per_atom": 3.77, "band_gap_eV": 0.0, "states_at_fermi_level_per_eV_per_atom": 0.36, "unenhanced_sommerfeld_coefficient_mJ_per_K2_per_mol_of_atoms": 0.85, "density_g_per_cm3": 3.69, "volume_Å3_per_atom": 20.09, "magnetic_order": "none", "dimensions_of_bonding": 3, "is_polar": false, "nearest_neighbours_Å": {"Pd–Al": 2.73, "Ca–Al": 3.2}, "neighbours": {"Ca": "9 Al (3 at 3.20 and 6 at 3.27 Å), 3 Pd at 3.27 Å and 4 Ca at 3.40 Å", "Pd": "6 Al at 2.73 Å and 6 Ca at 3.27 Å [icosahedron]", "Al": "2 Pd at 2.73 Å, 4 Al (2 at 2.74 and 2 at 2.85 Å) and 6 Ca (2 at 3.20 and 4 at 3.27 Å) [icosahedron]"}, "lowest_mixture_of_other_formulas": [{"formula": "CaPdAl2", "space_group": "Cmcm", "share_of_atoms": 0.667, "formation_energy_eV_per_atom": -0.702, "structure_is_by_analogy": true}, {"formula": "Ca4Al5", "space_group": "P6_3/mmc", "share_of_atoms": 0.268, "formation_energy_eV_per_atom": -0.315, "structure_is_by_analogy": true}, {"formula": "Ca8Al3", "space_group": "P-1", "share_of_atoms": 0.066, "formation_energy_eV_per_atom": -0.185, "structure_is_from": "the Materials Project"}], "energy_above_that_mixture_meV_per_atom": -34}, "structure": {"cell": {"a": 5.593, "c": 8.895}, "sites": [["Ca", "4f", "1/3", "2/3", 0.0589], ["Pd", "2a", 0, 0, 0], ["Al", "6h", 0.8365, 0.673, 0.25]], "relaxed_in": "r²SCAN", "before_relaxation": {"source": "a calculated one from the Alexandria database", "space_group": "P6_3/mmc", "cell": {"a": 5.613, "c": 8.959}, "sites": [["Ca", "4f", "1/3", "2/3", 0.0585], ["Pd", "2a", 0, 0, 0], ["Al", "6h", 0.8359, 0.6718, 0.25]]}}, "notes_on_the_results": {"notes": ["The relaxed crystal is itself among the listed phases, one from Alexandria.", "No moments survive from a start with parallel spins."]}, "run_times": {"relaxation_and_ground_state": ["The learned potential PET-MAD, first guess at the structure, which DFT may not use (12 atoms): 9 s on 4 vCPUs (AMD EPYC).", "r²SCAN single point, 4 runs (12 atoms): from 13 s (48 k-points, spin-polarised) to 23 s (486 k-points) on 4 vCPUs (AMD EPYC), summing to 65 s.", "r²SCAN relaxation (12 atoms, 245 k-points, 5 steps): 10 s on 16 vCPUs (AMD EPYC).", "r²SCAN single point with band energies (12 atoms, 245 k-points, bands at 95 k-points): 12 s on 16 vCPUs (AMD EPYC).", "Together these used 11 vCPU-minutes."]}}